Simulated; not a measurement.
{"formula": "Sr2YTaO6", "space_group": "P2_1/c", "property": "the electronic and static permittivities, Born charges and optical vibrations at Γ", "method": {"name": "the dielectric response, starting from the crystal as relaxed in r²SCANh", "program": "our DFT code", "run_in": "r²SCANh", "by_quantity": ["birefringence: r²SCANh, of the electrons alone, at long wavelengths; in size", "refractive index: r²SCANh, of the electrons alone, at long wavelengths"], "in_general": "Perturbation theory gives the electronic permittivity and, except in most magnets, the Born charges. Where it can't take the ground state's functional, another stands in. Harmonic vibrations give the ions' part. Against measurements, r²SCAN's electronic permittivity was typically 5% off (HSE06's 2%), at worst 31% high or 66% low, and the top frequency 3%. Across 120 crystals, r²SCAN's static permittivity was typically 4% off below 20, and 21% above. Our DFT code gives the electrons' response and force constants. A repeat uses VASP. Our own scripts take slopes where runs give only forces or Berry phases, impose symmetry and sum rules, find the modes, and apply Gonze and Lee's formulas.", "caveats": ["Our DFT code calculated the response to a field and the vibrations at Γ by perturbation theory in r²SCANh, for the relaxed crystal. The force constants come from a coarser k-mesh than usual, and are corrected by the change that r²SCAN shows between the two. The field's k-mesh was a little too coarse. So the response is corrected by two thirds of the change that r²SCAN shows from that mesh to a converged one, since HSE06's electronic permittivity changed by about that share in our tests.", "Those differ slightly, which adds to the error of any difference between the runs, and can by itself fail a check."]}, "structure": {"cell": {"a": 5.797, "b": 5.871, "c": 10.052, "beta": 125.04}, "sites": [["Sr", "4e", 0.2577, 0.0359, 0.7496], ["Y", "2a", 0, 0, 0], ["Ta", "2d", 0.5, 0, 0.5], ["O", "4e", 0.1856, 0.0236, 0.2656], ["O", "4e", 0.2671, 0.6971, 0.0405], ["O", "4e", 0.3499, 0.226, 0.0442]], "relaxed_in": "r²SCANh", "starting_structure": "a measured one from the Crystallography Open Database"}, "values": {"electronic_permittivity": 3.87, "static_permittivity": 25.4, "refractive_index": 1.967, "birefringence": 0.009, "lowest_optical_vibration_at_Γ_in_cm⁻¹": 88, "highest_vibration_at_Γ_without_the_longitudinal_shift_in_cm⁻¹": 813, "highest_vibration_at_Γ_with_the_longitudinal_shift_in_cm⁻¹": 813}, "notes_on_the_results": {"notes": ["Our DFT code calculated the response to a field and the vibrations at Γ by perturbation theory in r²SCANh, for the relaxed crystal. The force constants come from a coarser k-mesh than usual, and are corrected by the change that r²SCAN shows between the two. The field's k-mesh was a little too coarse. So the response is corrected by two thirds of the change that r²SCAN shows from that mesh to a converged one, since HSE06's electronic permittivity changed by about that share in our tests. Uncorrected, its mean is 3.82.", "Electronic permittivity ε∞, with the ions held: 3.87 along b, and from 3.85 to 3.88 in the plane of a and c, with a mean of 3.87. Well below the gap and above the vibrations, the mean gives a refractive index of 1.967, and the birefringence is 0.009.", "Born charges in e, as means over directions: Sr +2.47, Y +4.39, Ta +6.56, O1 −2.65 (principal values −4.27, −1.95 and −1.73), O2 −2.64 (principal values −4.27, −1.89 and −1.78), O3 −2.65 (principal values −4.29, −1.86 and −1.78).", "Static permittivity, with the ions free and the cell held: 25.1 along b, and from 23.5 to 27.7 in the plane of a and c, with a mean of 25.4. Of the 21.6 that the ions add to the mean, 2.54 comes from the vibration at 210 cm⁻¹ (kinetic energy 49% Y and 37% O), 1.86 from that at 127 cm⁻¹ (51% Sr, 23% Ta, 14% O and 12% Y) and 1.83 from that at 267 cm⁻¹ (56% O, 29% Ta and 12% Y). The lowest vibration that adds 0.1 or more is at 95 cm⁻¹ (66% Sr and 28% Ta), and adds 0.32. The polar vibrations' mean frequency, weighted by what each adds and taken over inverse squares, is 171 cm⁻¹.", "Optical vibrations at Γ, without the longitudinal shift, run from 88 to 813 cm⁻¹, and number 57. The lowest one's kinetic energy is 41% Ta, 37% Sr and 15% O, and the highest one's 100% O. With the field that a long polar wave brings, the polar vibrations reach 712 cm⁻¹ at most, so the highest frequency is still the 813 of one that isn't polar."]}, "run_times": {"this_calculation": ["Our DFT code, r²SCANh DFPT Γ-point phonons with their ground state (20 atoms, 18 k-points): 21 min on 16 vCPUs (AMD EPYC).", "Our DFT code, r²SCAN DFPT Γ-point phonons with their ground state, 2 runs (20 atoms): 26 s (18 k-points) and 38 s (36 k-points) on 16 vCPUs (Intel Xeon).", "Our DFT code, r²SCANh single point (20 atoms, 8 k-points): 15 s on 16 vCPUs (Intel Xeon).", "Our DFT code, r²SCANh DFPT permittivity and Born charges with their ground state (20 atoms, 8 k-points): 2.6 min on 16 vCPUs (Intel Xeon).", "Our DFT code, r²SCAN DFPT permittivity and Born charges with their ground state (20 atoms, 8 k-points): 39 s on 16 vCPUs (Intel Xeon).", "Our DFT code, r²SCAN DFPT permittivity and Born charges with their ground state (20 atoms, 36 k-points, further k-points of its own for the field's response): 18 s on 16 vCPUs (Intel Xeon).", "Together these used 6.8 vCPU-hours."]}}